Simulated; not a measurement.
{"formula": "C14H13F3O5", "space_group": "P-1", "property": "spin–orbit splittings at the band edges", "method": {"name": "r²SCAN with spin–orbit coupling", "program": "dft", "known_error": "In our tests on 11 semiconductors with no atom heavier than tellurium, r²SCAN's split-off energies were typically 5% under the measured ones (in Carrier and Wei, arXiv:cond-mat/0403409), while its gaps are usually too narrow, and its spin splittings have had only one test against measurement (Sakano et al., arXiv:1205.3005)."}, "notes": ["The bands, and so the gap, were made self-consistent with spin–orbit coupling, with no atom moved.", "The crystal has an inversion, which with time reversal keeps every level twofold, so no band's spins are split.", "Coordinates of k are in the reciprocal axes of the conventional cell.", "The remaining notes are on the crystal's structure and ground state.", "In a crystal of molecules, the gap in r²SCAN+rVV10 was typically 35 to 45% narrower than by G₀W₀ in our tests."], "values": {"r²SCAN_gap_without_the_coupling_eV": 4.13, "r²SCAN_gap_with_the_coupling_eV": 4.13, "valence_top_at": "zone-boundary point k = (0, 0, 0.5)", "conduction_bottom_at": "near k = (0.19, −0.08, 0.37)", "valence_spin_splitting_meV": 0, "valence_spin_splitting_coefficient_α_eV_Å": 0, "conduction_spin_splitting_meV": 0, "conduction_spin_splitting_coefficient_α_eV_Å": 0}, "structure": {"cell": {"a": 6.355, "b": 10.023, "c": 10.83, "alpha": 68.38, "beta": 83.33, "gamma": 82.04}, "sites": [["C", "2i", 0.0358, 0.2156, 0.1752], ["C", "2i", 0.053, 0.9522, 0.2717], ["C", "2i", 0.0845, 0.4553, 0.1594], ["C", "2i", 0.1015, 0.5412, 0.76], ["C", "2i", 0.1087, 0.0802, 0.1474], ["C", "2i", 0.1374, 0.8129, 0.2505], ["C", "2i", 0.1482, 0.7803, 0.7423], ["C", "2i", 0.1559, 0.3331, 0.1281], ["C", "2i", 0.1906, 0.029, 0.7041], ["C", "2i", 0.219, 0.6594, 0.7092], ["C", "2i", 0.2681, 0.1414, 0.5709], ["C", "2i", 0.3683, 0.6003, 0.3324], ["C", "2i", 0.3644, 0.323, 0.0489], ["C", "2i", 0.3897, 0.1937, 0.0055], ["H", "2i", 0.0296, 0.0772, 0.0637], ["H", "2i", 0.1249, 0.9562, 0.3569], ["H", "2i", 0.1538, 0.4451, 0.7363], ["H", "2i", 0.1729, 0.549, 0.1201], ["H", "2i", 0.2552, 0.5196, 0.3634], ["H", "2i", 0.2877, 0.2103, 0.9253], ["H", "2i", 0.3605, 0.6618, 0.6425], ["H", "2i", 0.3755, 0.4221, 0.9616], ["H", "2i", 0.4283, 0.6185, 0.2298], ["H", "2i", 0.4358, 0.01, 0.8052], ["H", "2i", 0.4992, 0.5669, 0.397], ["H", "2i", 0.4457, 0.8324, 0.026], ["H", "2i", 0.495, 0.3151, 0.1099], ["O", "2i", 0.102, 0.7805, 0.1585], ["O", "2i", 0.2675, 0.7324, 0.3452], ["O", "2i", 0.2645, 0.8965, 0.6858], ["O", "2i", 0.2822, 0.0417, 0.8074], ["O", "2i", 0.3323, 0.0674, 0.1161], ["F", "2i", 0.1817, 0.135, 0.4665], ["F", "2i", 0.2165, 0.2765, 0.5718], ["F", "2i", 0.4797, 0.1219, 0.5514]], "relaxed_in": "r²SCAN+rVV10", "starting_structure": "a measured one from the Crystallography Open Database"}, "ground_state": {"method": "r²SCAN+rVV10", "program": "dft", "energy_above_hull_meV_per_atom": 265, "magnetic_order": "none"}, "notes_on_the_results": {"notes": ["Without the coupling, neither edge is a threefold level that lies clear of the other bands, so no split-off energy is given.", "The remaining notes are on the crystal's structure and ground state.", "Its volume ends 7% smaller than in the measured structure from which it began. The calculation leaves out thermal and zero-point expansion."]}, "run_times": {"this_property": ["r²SCAN single point, 2 runs (70 atoms): 12 s (18 k-points) and 42 s (72 k-points) on 16 vCPUs (Intel Xeon).", "r²SCAN single point with band energies, 3 runs (70 atoms, 18 k-points): from 29 s (bands at 15 k-points) to 41 s (bands at 52 k-points) on 16 vCPUs (Intel Xeon), summing to 1.9 min.", "r²SCAN+SOC single point with band energies (70 atoms, 18 k-points, with a search for the band edges over many further k-points): 52 s on 16 vCPUs (Intel Xeon).", "Together these used 58 vCPU-minutes."]}}